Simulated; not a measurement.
{"formula": "KMg6(P3O10)(P2O7)2", "space_group": "P2_1/m", "property": "spin–orbit splittings at the band edges", "method": {"name": "r²SCAN with spin–orbit coupling", "program": "dft", "known_error": "In our tests on 11 semiconductors with no atom heavier than tellurium, r²SCAN's split-off energies were typically 5% under the measured ones (in Carrier and Wei, arXiv:cond-mat/0403409), while its gaps are usually too narrow, and its spin splittings have had only one test against measurement (Sakano et al., arXiv:1205.3005)."}, "notes": ["The bands, and so the gap, were made self-consistent with spin–orbit coupling, with no atom moved.", "The crystal has an inversion, which with time reversal keeps every level twofold, so no band's spins are split.", "Coordinates of k are in the reciprocal axes of the conventional cell.", "The remaining notes are on the crystal's structure and ground state.", "The gap in r²SCAN is typically 20 to 30% too narrow, by our tests."], "values": {"r²SCAN_gap_without_the_coupling_eV": 6.18, "r²SCAN_gap_with_the_coupling_eV": 6.18, "valence_top_at": "zone-boundary point k = (0, 0, 0.5)", "conduction_bottom_at": "Γ", "valence_spin_splitting_meV": 0, "valence_spin_splitting_coefficient_α_eV_Å": 0, "conduction_spin_splitting_meV": 0, "conduction_spin_splitting_coefficient_α_eV_Å": 0}, "structure": {"cell": {"a": 5.273, "b": 26.399, "c": 6.376, "beta": 107.36}, "sites": [["K", "2e", 0.2442, 0.25, 0.1244], ["Mg", "4f", 0.2881, 0.5503, 0.8106], ["Mg", "4f", 0.3089, 0.0963, 0.4062], ["Mg", "4f", 0.361, 0.6832, 0.2353], ["P", "2e", 0.0626, 0.25, 0.5901], ["P", "4f", 0.2019, 0.1093, 0.8706], ["P", "4f", 0.1986, 0.5251, 0.2969], ["P", "4f", 0.2315, 0.6675, 0.7028], ["O", "2e", 0.3539, 0.25, 0.7133], ["O", "2e", 0.864, 0.25, 0.7183], ["O", "4f", 0.0081, 0.6477, 0.1332], ["O", "4f", 0.0186, 0.2032, 0.4318], ["O", "4f", 0.073, 0.0566, 0.7707], ["O", "4f", 0.086, 0.6183, 0.709], ["O", "4f", 0.0962, 0.0276, 0.3261], ["O", "4f", 0.3312, 0.5274, 0.1175], ["O", "4f", 0.3461, 0.6935, 0.9198], ["O", "4f", 0.3698, 0.124, 0.7211], ["O", "4f", 0.3677, 0.5481, 0.5134], ["O", "4f", 0.3744, 0.0954, 0.1019], ["O", "4f", 0.4231, 0.6662, 0.5652]], "relaxed_in": "r²SCAN", "starting_structure": "a calculated one from the Materials Project"}, "ground_state": {"method": "r²SCAN", "program": "dft", "energy_above_hull_meV_per_atom": 0, "magnetic_order": "none"}, "notes_on_the_results": {"notes": ["Without the coupling, neither edge is a threefold level that lies clear of the other bands, so no split-off energy is given."]}, "run_times": {"this_property": ["r²SCAN+SOC single point with band energies (76 atoms, 20 k-points, with a search for the band edges over many further k-points): 54 s on 16 vCPUs (AMD EPYC)."]}}